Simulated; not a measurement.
{"formula": "YPt8P2", "space_group": "C2/m", "property": "plasma frequency and Fermi velocity", "method": {"name": "r²SCAN", "program": "The DFT code and BoltzTraP2 26.3.1", "known_error": "In our tests on 28 metals, its plasma frequencies missed the measured ones by 13% in the median and were mostly too high, most of all in the magnets Fe and FeSn, at 1.7 and 2.6 times the measured."}, "notes": ["BoltzTraP2 interpolated the bands from 7031 irreducible k-points. The sums over the Fermi surface are at 300 K, without spin–orbit coupling. The plasma frequency is Drude's, unscreened. All electrons are taken to have one mean free path λ, which isn't calculated. Correlations that make electrons heavier are left out."], "values": {"plasma_frequency_eV": 3.65, "rms_fermi_velocity_1e5_m_per_s": 4.46, "resistivity_times_mean_free_path_1e-16_ohm_m2": 18.5, "lowest_plasma_frequency_eV": 3.16, "highest_plasma_frequency_eV": 3.98, "resistivity_times_mean_free_path_along_best_axis_1e-16_ohm_m2": 16.4, "resistivity_times_mean_free_path_along_worst_axis_1e-16_ohm_m2": 23.0}, "structure": {"cell": {"a": 11.89, "b": 4.018, "c": 9.367, "beta": 127.16}, "sites": [["Y", "2a", 0, 0, 0], ["Pt", "4i", 0.0233, 0, 0.3687], ["Pt", "4i", 0.2802, 0, 0.916], ["Pt", "4i", 0.3222, 0, 0.6534], ["Pt", "4i", 0.3338, 0, 0.3473], ["P", "4i", 0.4422, 0, 0.2097]], "relaxed_in": "r²SCAN", "starting_structure": "a calculated one, made by putting other elements into a structure from the Materials Project or the Crystallography Open Database and relaxing it with the learned potential PET-OMat"}, "ground_state": {"method": "r²SCAN", "program": "dft", "energy_above_hull_meV_per_atom": 0, "magnetic_order": "none"}, "notes_on_the_results": {"notes": ["The plasma frequency is 3.98 eV at 19° from a, 3.78 along b and 3.16 at 19° from the normal to the ab plane, with a root mean square of 3.65. On their own k-mesh, these sums have 0.42 states per eV and atom at the Fermi level.", "The resistivity times λ is 16.4 × 10⁻¹⁶ Ω m² at 19° from a, 17.3 along b and 23.0 at 19° from the normal to the ab plane, with a harmonic mean of 18.5."]}, "run_times": {"this_property": ["r²SCAN single point with band energies, 17 runs (11 atoms, 288 k-points): from 16 s (bands at 128 k-points) to 36 s (bands at 1,005 k-points) on 16 vCPUs (AMD EPYC), summing to 7.2 min.", "BoltzTraP2, band interpolation and Boltzmann transport, 4 runs (11 atoms, 6 bands): from 5 s (128 irreducible k-points) to 29 s (2,431 irreducible k-points) on 4 vCPUs (AMD EPYC), summing to 46 s.", "BoltzTraP2, band interpolation and Boltzmann transport (11 atoms, 6 bands, 7,031 irreducible k-points): 2.0 min on 32 vCPUs (AMD EPYC).", "Together these used 3.1 vCPU-hours."]}}